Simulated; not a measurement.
{"property": "XPS core-level shifts at a defect", "host": "monoclinic ZrO₂", "formula": "ZrO2", "space_group": "P2_1/c", "defect": "La on a site of Zr", "symbol": "La_Zr(-1)", "charge": -1, "series": ["Core-level shifts of the host's atoms around a guest on a site of Zr in monoclinic ZrO₂"], "method": "Every value is calculated by DFT, and not measured, in the plane-wave PAW program VASP 6.6.1. The cell has 144 sites, on a lattice from r²SCAN in our DFT code, with one mean-value k-point, a cutoff of 410 eV and the PAW files La, O and Zr_sv. The start is the lowest state of this charge in an earlier search of many sites, shapes and spins, in r²SCAN and HSE06. Its relaxation is in the meta-GGA r²SCAN, as a closed shell. That state's bonds, charges and core levels are used to choose at most three atoms, within 5.5 Å of the defect. On that structure, r²SCAN, the screened hybrid HSE06 and the GGA PBEsol give each one's binding energy as the difference of two total energies (ΔSCF), without and with a whole core hole. Its electron leaves the cell, the valence electrons relax, and the atoms and the other core electrons are held. The hole has no spin, and there is no spin–orbit coupling. Such an energy holds a constant of the PAW file, so only its shift is given, from a reference in the same supercell. Our own code aligns each cell with the perfect one by its far atoms' core levels, and takes out the potential of a charged defect's images, as Kumagai and Oba's point charges (Phys. Rev. B 89, 195205) in the crystal's calculated static permittivity. Bader charges are from critic2, with the smooth valence density summed in the whole density's basins, so they can differ from all-electron ones. The warm-ups start from neutral atoms' density, which in a charged cell draws a harmless warning from VASP's mixer (BRMIX).", "definitions": "A positive shift is to a higher binding energy. It's that between two peaks of one sample, with one Fermi level, in the limit of few defects. A defect that moves the Fermi level also moves all the peaks together, which isn't counted. A charged defect's own potential is counted, with no screening by free carriers or by a nearby defect of the other sign. The initial-state part is from the Kohn–Sham core level in the ground state, and the screening part is the rest, which is negative where the electrons screen the hole better than at the reference. The final state is the one that an SCF with a closed shell reached, and there are no satellites, widths or intensities. Few atoms lie beside a dilute defect, so a shift doesn't show that its peak could be seen. A small v is a vacancy.", "lab_check": "This method missed its lab check, whose mark was a mean miss of 25%. On 36 shifts of a host's atom with one or two known bonds changed, r²SCAN's mean miss was 0.63 eV, or 56% of the measured shifts' mean size (59% in HSE06 and 52% in PBEsol). Of the 34 that were measured at 0.3 eV or more, it gave 33 the right sign and 1 almost no shift, but it gave the smaller shift of Si–H in silicon the wrong sign. All are lines of O, C, Si, Ge or As, so no metal's line was checked, and none was measured at a lone defect in a bulk crystal. They are of the same bond at a surface, at an interface or in a film, where its strain, screening and charge differ. Our shift was too large in 13 of the 14 where our defect was charged (mostly O–H), and too small in 15 of the 22 where it was neutral. On 6 shifts between two forms of a guest, mostly in heavily doped or implanted samples, r²SCAN's mean miss was 2.55 eV (89%), with every sign right. Most of that miss is from two shifts in SiO₂ between forms of opposite charge, which it made about 2.5 times too large.", "known_error": "In our tests in r²SCAN, a cell about twice as large moved 35 shifts at 16 charged defects by a mean 0.02 eV (1.5% of their mean size) and at most 0.08, and 12 shifts at 6 neutral ones by a mean 0.04 eV (6%) and at most 0.15, at a deep defect in silicon. A cutoff of 600 eV with harder PAW files for the light elements moved 20 shifts by a mean 0.01 eV (0.7%). Like atoms' core levels in the perfect cells differ by up to 0.04 eV, and mostly by under 0.01, so a shift of under 0.1 eV means little. Searching 61 defects again, with three times the random moves, found a lower state at 7 of their 183 stable charges (4%).", "notes": ["La's own line isn't given, as charge that falls into its 4f shell splits that line."], "lines": [{"line": "O 1s", "atom": "O3", "which": "the O whose bonds the defect changes most, or one of several such, which is on or near a site of its own, 2.3 Å from the nearest part of the defect", "neighbours_in_r²SCAN": "2 Zr at 1.98 to 2.10 Å and 1 La at 2.27 Å", "Bader_charge_in_r²SCAN_e": -1.29, "against": "the line of O on the same kind of site in the perfect crystal", "shift_eV": {"r²SCAN": -0.49, "HSE06": -0.52, "PBEsol": -0.46}, "shift_from_the_mean_line_of_all_its_sites_eV": {"r²SCAN": -0.71, "HSE06": -0.77, "PBEsol": -0.69}, "agreement_between_methods": "The three methods agree on the sign. They span 0.06 eV, or 12% of their mean size.", "parts_in_r²SCAN_eV": {"initial_state": -0.52, "screening": 0.03}, "alignment_and_images_included_in_r²SCAN_eV": -0.08, "reference_sites_in_r²SCAN": [{"share": 0.5, "neighbours": "4 Zr at 2.15 to 2.27 Å", "Bader_charge_e": -1.36, "shift_from_the_mean_eV": 0.22}, {"is_this_atom's": true, "share": 0.5, "neighbours": "3 Zr at 2.05 to 2.16 Å", "Bader_charge_e": -1.3, "shift_from_the_mean_eV": -0.22}]}, {"line": "Zr 3d", "atom": "Zr17", "which": "of the Zr at and around the defect, the one with the largest initial-state shift, which is on or near a site of its own, 4.0 Å from the nearest part of the defect", "neighbours_in_r²SCAN": "7 O at 1.98 to 2.27 Å", "Bader_charge_in_r²SCAN_e": 2.64, "against": "the line of Zr in the perfect crystal", "shift_eV": {"r²SCAN": -0.3, "HSE06": -0.31, "PBEsol": -0.29}, "agreement_between_methods": "The three methods agree on the sign. They span 0.02 eV, or 7% of their mean size.", "parts_in_r²SCAN_eV": {"initial_state": -0.3, "screening": 0.0}, "alignment_and_images_included_in_r²SCAN_eV": -0.08, "reference_sites_in_r²SCAN": [{"neighbours": "7 O at 2.05 to 2.27 Å", "Bader_charge_e": 2.66}]}], "structure_in_r²SCAN": {"shape": "One La lies on a 7-fold site of Zr, with 7 O at 2.25 to 2.45 Å.", "largest_force_eV_per_Å": 0.03, "triplet_above_the_closed_shell_at_this_structure_and_k_point_eV": 4.24, "nearest_and_most_shifted_atoms": {"columns": "atom, x, y and z (Å from the defect's middle), Bader charge (e), and initial-state shift (eV; O 1s and Zr 3d) from its own site in the perfect crystal, or for one of the defect's own atoms from its reference", "rows": ["La1 0.000 0.000 0.000 +2.13 –", "O2 -1.930 -1.065 -0.430 -1.30 -0.39", "O3 -1.171 1.804 0.718 -1.29 -0.52", "O4 0.841 -1.556 1.510 -1.35 -0.33", "O5 -0.785 0.765 -2.138 -1.29 -0.41", "O6 1.722 1.278 -1.137 -1.35 -0.42", "O7 1.265 -1.605 -1.321 -1.34 -0.26", "O8 1.259 1.205 1.715 -1.35 -0.40", "Zr9 -2.491 -0.368 -2.301 +2.64 -0.30", "Zr10 -0.407 2.292 2.607 +2.65 -0.24", "Zr11 2.336 -2.573 0.385 +2.65 -0.15", "Zr12 2.265 2.687 0.373 +2.65 -0.15", "Zr13 0.478 2.242 -2.697 +2.64 -0.26", "Zr14 2.726 -0.357 -2.274 +2.66 -0.18", "Zr15 1.873 -0.366 3.031 +2.65 -0.18", "O16 -2.082 -1.842 2.261 -1.32 -0.09", "Zr17 -2.900 2.721 0.401 +2.64 -0.30", "O18 -4.174 -1.495 -1.296 -1.35 -0.38"]}, "primitive_cell_Å": ["5.1534 0.0000 -0.0098", "0.0000 5.2249 0.0000", "-0.8617 0.0000 5.2606"], "supercell_matrix": [[-1, -2, -1], [1, -2, 1], [-2, 1, 1]], "nearest_image_Å": 12.5}, "run_times": ["r²SCAN relaxation in VASP, with core levels and a triplet's single point (144 atoms): 1,566 s on 16 vCPUs (AMD EPYC).", "r²SCAN relaxation of the perfect cell in VASP, with core levels and Bader charges (144 atoms): 405 s on 16 vCPUs (AMD EPYC).", "r²SCAN single point in VASP, and its Bader charges in critic2, 2 runs (144 atoms): 233 to 312 s each on 16 vCPUs (AMD EPYC).", "r²SCAN single points without a core hole and with each, in VASP, from a semilocal warm-up, 3 runs (144 atoms): 577 to 616 s each on 16 vCPUs (AMD EPYC).", "HSE06 single point without a core hole, in VASP, from a semilocal warm-up, 2 runs (144 atoms): 1,351 to 1,630 s each on 16 vCPUs (AMD EPYC).", "HSE06 single point with a core hole, in VASP, from a semilocal warm-up, 5 runs (144 atoms): 1,145 to 1,530 s each on 16 vCPUs (AMD EPYC).", "PBEsol single points without a core hole and with each, in VASP, from a semilocal warm-up, 3 runs (144 atoms): 239 to 616 s each on 16 vCPUs (AMD EPYC).", "PBEsol single point without a core hole, in VASP, from a semilocal warm-up (144 atoms): 140 s on 16 vCPUs (AMD EPYC)."]}